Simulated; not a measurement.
{"series": "Al0.67Sc0.33N with 4 X on cation sites and 4 C on anion sites, in a cell of 48 formula units, stress-free", "what_changes": "the element X", "about": "These values are gathered from the members' own records, and the series may have further members that aren't given here. A pair of members is compared in the methods that have both. The methods disagree on it if two put it in opposite orders, each by more than any stated margin, and it's otherwise too close to tell if one is within that margin. Signs are counted likewise. A percentage is null where the mean size is within the margin. Agreement between methods doesn't show that they're right.", "quantities": [{"quantity": "the rock salt phase's energy over the wurtzite phase's, in meV per formula unit", "methods_and_checks": ["DFT, from structures that the learned potential PET-MAD proposed. Each semilocal functional has its own relaxations, and any other method is a single point on those of r²SCAN+rVV10. Rock salt's cations are always quasi-random. The nearest checks against measurements follow, for r²SCAN+rVV10. The dopant's share past which rock salt is lower than wurtzite, against where it first appears in films: 33% off on 4 values (mark 25%). This missed our marks. It's 49% against 35 to 40% in AlScN, 37% against 58% in ZnMgO, and 19% against 30% in AlCrN."], "members": [{"member": "Si", "r²SCAN+rVV10": 198.8, "r²SCAN": 240.9, "PBEsol": 116.1, "LDA": 97.4, "HSE06": 204.1}, {"member": "Ti", "note": "Its own record lists a doubt. In the r²SCAN+rVV10 relaxation's own k-point and electronic state, the rock salt phase lies at 62.3 meV per formula unit, and not 64.4.", "r²SCAN+rVV10": 64.4, "r²SCAN": 109.8, "PBEsol": -10.1, "LDA": -33.4, "HSE06": 74.9}, {"member": "Hf", "r²SCAN+rVV10": 79.7, "r²SCAN": 124.8, "PBEsol": 7.9, "LDA": -11.7, "HSE06": 90.0}], "agreement": {"margin": 2.0, "all methods": {"on_each_member's_sign": {"agree": 1, "disagree": 2}, "on_each_pair's_order": {"agree": 3, "disagree": 0}}, "r²SCAN against r²SCAN+rVV10": {"on_each_member's_sign": {"agree": 3, "disagree": 0}, "on_each_pair's_order": {"agree": 3, "disagree": 0}, "mean_difference": 44.2, "mean_absolute_difference_as_percent_of_the_mean_size": 38.7, "mean_absolute_difference_in_changes_between_members_as_percent_of_their_mean_size": 2.5}, "PBEsol against r²SCAN+rVV10": {"on_each_member's_sign": {"agree": 2, "disagree": 1}, "on_each_pair's_order": {"agree": 3, "disagree": 0}, "mean_difference": -76.3, "mean_absolute_difference_as_percent_of_the_mean_size": 66.8, "mean_absolute_difference_in_changes_between_members_as_percent_of_their_mean_size": 8.1}, "LDA against r²SCAN+rVV10": {"on_each_member's_sign": {"agree": 1, "disagree": 2}, "on_each_pair's_order": {"agree": 3, "disagree": 0}, "mean_difference": -96.9, "mean_absolute_difference_as_percent_of_the_mean_size": 84.7, "mean_absolute_difference_in_changes_between_members_as_percent_of_their_mean_size": 7.4}, "HSE06 against r²SCAN+rVV10": {"on_each_member's_sign": {"agree": 3, "disagree": 0}, "on_each_pair's_order": {"agree": 3, "disagree": 0}, "mean_difference": 8.7, "mean_absolute_difference_as_percent_of_the_mean_size": 7.6, "mean_absolute_difference_in_changes_between_members_as_percent_of_their_mean_size": 3.9}}}, {"quantity": "the wurtzite phase's gap, in eV", "methods_and_checks": ["DFT, from structures that the learned potential PET-MAD proposed. Each semilocal functional has its own relaxations, and any other method is a single point on those of r²SCAN+rVV10. The gap counts a defect's level. The nearest checks against measurements follow. The HSE06 gap, against AlScN, AlBN, AlYN and ZnMgO films: 12% off on 13 values (mark 10%); the changes are 39% off; 7 of 8 go the right way. This missed our marks."], "members": [{"member": "Si", "r²SCAN+rVV10": 2.3, "r²SCAN": 2.32, "PBEsol": 1.93, "LDA": 1.88, "HSE06": 3.09}, {"member": "Ti", "r²SCAN+rVV10": 2.63, "r²SCAN": 2.63, "PBEsol": 2.32, "LDA": 2.26, "HSE06": 3.38}, {"member": "Hf", "r²SCAN+rVV10": 2.46, "r²SCAN": 2.52, "PBEsol": 1.99, "LDA": 1.86, "HSE06": 3.22}], "agreement": {"margin": 0.03, "all methods": {"on_each_member's_sign": {"agree": 3, "disagree": 0}, "on_each_pair's_order": {"agree": 2, "disagree": 0, "too_close_to_tell": 1}}, "r²SCAN against r²SCAN+rVV10": {"on_each_member's_sign": {"agree": 3, "disagree": 0}, "on_each_pair's_order": {"agree": 3, "disagree": 0}, "mean_difference": 0.0267, "mean_absolute_difference_as_percent_of_the_mean_size": 1.1, "mean_absolute_difference_in_changes_between_members_as_percent_of_their_mean_size": 18.2}, "PBEsol against r²SCAN+rVV10": {"on_each_member's_sign": {"agree": 3, "disagree": 0}, "on_each_pair's_order": {"agree": 3, "disagree": 0}, "mean_difference": -0.383, "mean_absolute_difference_as_percent_of_the_mean_size": 15.6, "mean_absolute_difference_in_changes_between_members_as_percent_of_their_mean_size": 48.5}, "LDA against r²SCAN+rVV10": {"on_each_member's_sign": {"agree": 3, "disagree": 0}, "on_each_pair's_order": {"agree": 2, "disagree": 0, "too_close_to_tell": 1}, "mean_difference": -0.463, "mean_absolute_difference_as_percent_of_the_mean_size": 18.8, "mean_absolute_difference_in_changes_between_members_as_percent_of_their_mean_size": 69.7}, "HSE06 against r²SCAN+rVV10": {"on_each_member's_sign": {"agree": 3, "disagree": 0}, "on_each_pair's_order": {"agree": 3, "disagree": 0}, "mean_difference": 0.767, "mean_absolute_difference_as_percent_of_the_mean_size": 31.1, "mean_absolute_difference_in_changes_between_members_as_percent_of_their_mean_size": 12.1}}}, {"quantity": "the barrier to uniform reversal by the layered hexagonal structure, in meV per formula unit", "methods_and_checks": ["DFT, from structures that the learned potential PET-MAD proposed. Each semilocal functional has its own relaxations, and any other method is a single point on those of r²SCAN+rVV10. A barrier is its top over the starting state, so it leaves out the larger climb from any lower structure on the way. Barriers have no measured values. The nearest checks against measurements follow, for r²SCAN+rVV10. The steepest slope of a uniform reversal's energy against its polarisation, in stress-free cells, against alloy films' coercive fields: 4.0 times as large on 9 values (mark 50%). This missed our marks. In clamped AlScN it's 6 times. Films switch by nuclei and moving walls. That slope's relative changes, against those of coercive fields: the changes are 39% off; 12 of 14 go the right way. This met our marks."], "members": [{"member": "Si", "r²SCAN+rVV10": 147.3, "r²SCAN": 156.1, "PBEsol": 109.8, "LDA": 104.5, "HSE06": 145.9}, {"member": "Ti", "r²SCAN+rVV10": 64.0, "r²SCAN": 73.1, "PBEsol": 35.6, "LDA": 27.0, "HSE06": 63.7}, {"member": "Hf", "r²SCAN+rVV10": 70.5, "r²SCAN": 79.3, "PBEsol": 40.3, "LDA": 34.4, "HSE06": 69.6}], "agreement": {"margin": 2.0, "all methods": {"on_each_member's_sign": {"agree": 3, "disagree": 0}, "on_each_pair's_order": {"agree": 3, "disagree": 0}}, "r²SCAN against r²SCAN+rVV10": {"on_each_member's_sign": {"agree": 3, "disagree": 0}, "on_each_pair's_order": {"agree": 3, "disagree": 0}, "mean_difference": 8.9, "mean_absolute_difference_as_percent_of_the_mean_size": 9.5, "mean_absolute_difference_in_changes_between_members_as_percent_of_their_mean_size": 0.4}, "PBEsol against r²SCAN+rVV10": {"on_each_member's_sign": {"agree": 3, "disagree": 0}, "on_each_pair's_order": {"agree": 3, "disagree": 0}, "mean_difference": -32.0, "mean_absolute_difference_as_percent_of_the_mean_size": 34.1, "mean_absolute_difference_in_changes_between_members_as_percent_of_their_mean_size": 10.9}, "LDA against r²SCAN+rVV10": {"on_each_member's_sign": {"agree": 3, "disagree": 0}, "on_each_pair's_order": {"agree": 3, "disagree": 0}, "mean_difference": -38.6, "mean_absolute_difference_as_percent_of_the_mean_size": 41.1, "mean_absolute_difference_in_changes_between_members_as_percent_of_their_mean_size": 8.0}, "HSE06 against r²SCAN+rVV10": {"on_each_member's_sign": {"agree": 3, "disagree": 0}, "on_each_pair's_order": {"agree": 3, "disagree": 0}, "mean_difference": -0.867, "mean_absolute_difference_as_percent_of_the_mean_size": 0.9, "mean_absolute_difference_in_changes_between_members_as_percent_of_their_mean_size": 1.3}}}, {"quantity": "the barrier on the lowest free path found, in meV per formula unit", "methods_and_checks": ["DFT, from structures that the learned potential PET-MAD proposed. Each semilocal functional has its own relaxations, and any other method is a single point on those of r²SCAN+rVV10. A barrier is its top over the starting state, so it leaves out the larger climb from any lower structure on the way. On a free path the rows of atoms needn't reverse in step, so its barrier depends on the cell's size. The main method is r²SCAN+rVV10. The other methods have only the saddle that is highest in the main one. Barriers have no measured values. The nearest checks against measurements follow, for r²SCAN+rVV10. The steepest slope of a uniform reversal's energy against its polarisation, in stress-free cells, against alloy films' coercive fields: 4.0 times as large on 9 values (mark 50%). This missed our marks. In clamped AlScN it's 6 times. Films switch by nuclei and moving walls. That slope's relative changes, against those of coercive fields: the changes are 39% off; 12 of 14 go the right way. This met our marks."], "members": [{"member": "Si", "r²SCAN+rVV10": 63.9, "r²SCAN": 62.0, "PBEsol": 61.7, "LDA": 63.2, "HSE06": 62.3}, {"member": "Ti", "note": "Its own record lists a doubt. In LDA no saddle was found near the free path's top, so it has no value there.", "r²SCAN+rVV10": 57.6, "r²SCAN": 66.4, "PBEsol": 26.1, "HSE06": 57.1}, {"member": "Hf", "r²SCAN+rVV10": 48.1, "r²SCAN": 49.9, "PBEsol": 35.2, "LDA": 30.8, "HSE06": 45.7}], "agreement": {"margin": 2.0, "all methods": {"on_each_member's_sign": {"agree": 3, "disagree": 0}, "on_each_pair's_order": {"agree": 1, "disagree": 2}}, "r²SCAN against r²SCAN+rVV10": {"on_each_member's_sign": {"agree": 3, "disagree": 0}, "on_each_pair's_order": {"agree": 2, "disagree": 1}, "mean_difference": 2.9, "mean_absolute_difference_as_percent_of_the_mean_size": 7.4, "mean_absolute_difference_in_changes_between_members_as_percent_of_their_mean_size": 67.7}, "PBEsol against r²SCAN+rVV10": {"on_each_member's_sign": {"agree": 3, "disagree": 0}, "on_each_pair's_order": {"agree": 2, "disagree": 1}, "mean_difference": -15.5, "mean_absolute_difference_as_percent_of_the_mean_size": 27.5, "mean_absolute_difference_in_changes_between_members_as_percent_of_their_mean_size": 185.4}, "HSE06 against r²SCAN+rVV10": {"on_each_member's_sign": {"agree": 3, "disagree": 0}, "on_each_pair's_order": {"agree": 3, "disagree": 0}, "mean_difference": -1.5, "mean_absolute_difference_as_percent_of_the_mean_size": 2.7, "mean_absolute_difference_in_changes_between_members_as_percent_of_their_mean_size": 12.0}, "LDA against r²SCAN+rVV10": {"on_each_member's_sign": {"agree": 2, "disagree": 0}, "on_each_pair's_order": {"agree": 1, "disagree": 0}, "mean_difference": -9.0, "mean_absolute_difference_as_percent_of_the_mean_size": 16.1, "mean_absolute_difference_in_changes_between_members_as_percent_of_their_mean_size": 105.1}}}, {"quantity": "the polarisation that reverses by the layered hexagonal structure, in μC/cm²", "methods_and_checks": ["DFT, from structures that the learned potential PET-MAD proposed. Each semilocal functional has its own relaxations, and any other method is a single point on those of r²SCAN+rVV10. The nearest checks against measurements follow, for r²SCAN+rVV10. The polarisation, against the remanent one of AlScN, AlBN, AlYN, AlGdN, GaScN and ZnMgO films: 7% off on 15 values (mark 10%); the changes are 37% off; 6 of 6 go the right way. This met our marks."], "members": [{"member": "Si", "r²SCAN+rVV10": 109.8, "r²SCAN": 110.7, "PBEsol": 107.6, "LDA": 107.9}, {"member": "Ti", "r²SCAN+rVV10": 100.7, "r²SCAN": 102.5, "PBEsol": 94.5, "LDA": 90.0}, {"member": "Hf", "r²SCAN+rVV10": 92.8, "r²SCAN": 94.6, "PBEsol": 87.2, "LDA": 85.3}], "agreement": {"margin": 0.3, "all methods": {"on_each_member's_sign": {"agree": 3, "disagree": 0}, "on_each_pair's_order": {"agree": 3, "disagree": 0}}, "r²SCAN against r²SCAN+rVV10": {"on_each_member's_sign": {"agree": 3, "disagree": 0}, "on_each_pair's_order": {"agree": 3, "disagree": 0}, "mean_difference": 1.5, "mean_absolute_difference_as_percent_of_the_mean_size": 1.5, "mean_absolute_difference_in_changes_between_members_as_percent_of_their_mean_size": 5.3}, "PBEsol against r²SCAN+rVV10": {"on_each_member's_sign": {"agree": 3, "disagree": 0}, "on_each_pair's_order": {"agree": 3, "disagree": 0}, "mean_difference": -4.67, "mean_absolute_difference_as_percent_of_the_mean_size": 4.6, "mean_absolute_difference_in_changes_between_members_as_percent_of_their_mean_size": 23.5}, "LDA against r²SCAN+rVV10": {"on_each_member's_sign": {"agree": 3, "disagree": 0}, "on_each_pair's_order": {"agree": 3, "disagree": 0}, "mean_difference": -6.7, "mean_absolute_difference_as_percent_of_the_mean_size": 6.6, "mean_absolute_difference_in_changes_between_members_as_percent_of_their_mean_size": 51.8}}}]}